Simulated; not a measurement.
{"formula": "AgZn2AlSe4", "space_group": "I-42m", "property": "point defect", "of": {"defect": "Zn on Ag's site"}, "method": {"name": "HSE06 supercell at one k-point, with the atoms held where r²SCAN left them after a search in PBEsol, and corrected for its size", "program": "VASP 6.6.1, with our DFT code for the band gap and the permittivities, and pydefect 0.10.1 for the correction"}, "notes": ["Charges from +1 to −1 were calculated, in a supercell of 48 atoms whose images lie 10.8 Å apart. There, at one mean-value k-point, away from Γ, VASP relaxed eleven defect structures with PBEsol, and then, with r²SCAN, the best at each charge that the defect held. A relaxation stops, often at its first step in the second functional, once it is predicted to gain under 4 meV more in the first or 8 meV in the second, and that gain is counted. One that runs out of steps may have up to 50 meV left. The size correction (after Kumagai and Oba) uses a static permittivity of 9.0 to 9.3 by axis.", "Only the nearest neighbours are listed, so longer bonds may be left out.", "A shallow level's depth isn't the hybrid's own, since the model takes its mass and permittivity from the study in r²SCAN.", "The remaining notes are on the crystal's structure and ground state.", "r²SCAN puts Cu's and Ag's filled d levels too high, so such a compound's gap is typically 0.6 to 1.1 eV too narrow, and can close."], "caution": "Some of these results are doubtful; see the notes after them.", "values": {"host_band_gap_eV": 2.21, "stable_charges": [1, 0], "transition_levels": [{"charges": "+1/0", "above_valence_band_eV": 2.19, "below_conduction_band_eV": 0.03, "kind": "shallow donor"}]}, "structure": {"cell": {"a": 5.813, "c": 11.202}, "sites": [["Ag", "2a", 0, 0, 0], ["Zn", "4d", 0, 0.5, 0.25], ["Al", "2b", 0, 0, 0.5], ["Se", "8i", 0.2328, 0.2328, 0.3714]], "relaxed_in": "r²SCAN", "starting_structure": "a calculated one, made by putting other elements into a structure from the Materials Project or the Crystallography Open Database and relaxing it with the learned potential PET-OMat"}, "ground_state": {"method": "r²SCAN", "program": "our DFT code", "energy_above_hull_meV_per_atom": 10, "magnetic_order": "none"}, "notes_on_the_results": {"notes": ["VASP then ran HSE06 on two of the defect's structures and on the perfect cell, with the atoms held. Those are the states that were stable in r²SCAN or might become so, and the hybrid hasn't tested any other charge. The valence-band top is the perfect cell's highest level, moved by r²SCAN's step from its k-point to the true top, and the gap of 2.2 eV is HSE06's by our DFT code.", "As the Fermi level rises through the gap, the defect's charge goes from +1 to 0. (+1/0) is shallow: no deeper state of its electron was found, and a hydrogen-like model with a calculated band mass of 0.15 free-electron masses binds it by roughly 0.025 eV. No negative state was found to be stable in the gap.", "Counting from the valence-band top, the study from r²SCAN's energies, in the same gap, has (+1/0) shallow, about 0.025 eV from the conduction-band bottom by a hydrogen-like model.", "At a charge of +1, it has 4 Se at 2.49 Å, where Ag had 4 Se at 2.63 Å.", "In HSE06 some of the charge is in a band at a charge of 0, so that state is left out.", "At a charge of −1 the extra electrons spread widely from each of the search's usual starting structures that settled in PBEsol, whose conduction band lies too low. So four distorted starting structures were relaxed again at a k-point where that band lies 0.72 eV higher. The lowest structure that kept those electrons localised was relaxed in r²SCAN at the usual k-point, and kept them there too.", "These further numbers aren't settled. A state at a charge of 0 isn't counted, since some of the charge is in a band. If it is counted, then by HSE06's own states, at +1 and 0, (+1/0) lies 0.65 eV inside the conduction band. The energy of so spread an electron depends on the cell. At its one k-point, the perfect crystal's lowest empty level lies 1.04 eV above the conduction-band bottom, and the electron gains up to 0.12 eV by exchange with itself."], "on_the_method": {"known_error": "This sort of defect wasn't checked systematically, but donors' levels deeper than 0.1 eV were 0.3 eV from measured ones on average, and anion vacancies' 0.5 eV."}}, "run_times": {"this_property": ["Our DFT code, r²SCAN single point (8 atoms, 75 k-points): 8 s on 4 vCPUs (Intel Xeon Platinum 8488C).", "Our DFT code, HSE06 single point with band energies (8 atoms, 75 k-points, bands at 3 k-points): 44 s on 16 vCPUs (Intel Xeon).", "Our DFT code, r²SCAN single point with band energies (8 atoms, 5×5×5 k-mesh, bands at 4 k-points): 10 s on 4 vCPUs (Intel Xeon).", "Our DFT code, r²SCAN DFPT Γ-point phonons, permittivity and Born charges with their ground state (8 atoms, 75 k-points, 7×7×7 k-mesh for the density and further k-points of its own for the field's response): 45 s on 16 vCPUs (AMD EPYC).", "pydefect, finite-size charge corrections, 12 runs: 2 to 3 s each on 4 vCPUs (AMD EPYC), summing to 25 s.", "Its runs, timed or not, include those on the perfect crystal, and the semilocal search for the defect's structures."]}}